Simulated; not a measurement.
{"material": "amorphous SiO₂/largely crystalline HfO₂ with an oxide layer of 75% Gd and 25% Be", "family": "dipole layers between amorphous silica and largely crystalline hafnia", "design": {"dopant": "Be", "codopant": "Gd", "share": 75}, "added_cations_1e14_per_cm2": {"Be": 1.81, "Gd": 5.44}, "method": "Learned potentials made this structure. NEP89 quenched the two films, and PET-MAD relaxed them, and then, with every mass set to 25 u, melted the middle of the stack at 5000 K, held it at 3200 K for 4.5 ps, cooled it to 1400 K in 9 ps and then to 100 K, and relaxed it. r²SCAN in VASP at 420 eV (PAW, Γ point, dipole correction) then relaxed it for up to 12 steps, towards 0.12 eV/Å. Atoms tagged 0 stayed where the potentials put them, and those tagged 2 moved as one body. A threshold shift is the vacuum step of a blank, which is the same stack with a layer of HfO₂, less this stack's. The learned potential is poor for open 4f shells, so it melted Y in place of Gd, and only the DFT relaxation tells the two apart. There Gd is trivalent, with its 4f electrons held in the core, so their levels are left out of the gap. Our DFT code has no PAW file of Eu, Gd or Yb with 4f in the core, so VASP calculated these cells. The undoped ones are our DFT code's.", "check_against_measurements": "This method missed its check: for six elements, differences between mean shifts were 0.32 V off, where 0.25 was allowed and predicting no change gives 0.44. That supports a large change's direction, and not its size. The other quantities are unchecked. No measured shift was compared for Be. Measured with Gd alone, in other stacks: about −0.35 V from a cap of unknown dose, though +0.11 V without the gate's silicon overlayer (Caraveo-Frescas et al., Applied Physics Letters, 2012).", "limits": "There is no silicon channel, gate metal or fixed charge, and the layer was put at the interface by hand. The potentials have no explicit long-range electrostatics. PET-MAD's energies favour large dipoles more than r²SCAN's do, so it probably exaggerates differences between layers. The slab's free faces can set its gap. The melt's height is fixed by an assumed volume for each oxide, which the added thickness mostly repeats.", "note": "This is one small glass. Its step scatters from glass to glass by 0.6 to 1.2 V, depending on the layer, so only the mean of many is a prediction. A state's shares are of its weight inside VASP's PAW spheres, and another division would give other shares.", "zero_of_the_shifts": "The blank only adds HfO₂ to HfO₂, which should shift nothing, yet its vacuum step lies 0.26 ± 0.05 V from that of the stack with no layer, for an unknown cause. So the zero of these shifts is unsure by about that much, and those from the blank were mostly more negative than the measured ones.", "threshold_shift_of_all_cells_V": {"mean": -0.339, "standard_error": 0.062, "cells": 125, "mean_from_the_stack_with_no_layer": -0.072}, "r2SCAN": {"vacuum_step_hafnia_less_silica_eV": -0.843, "slab_gap_eV": 4.458, "highest_filled_state_shares": {"Si": 0.0, "O": 0.93, "Hf": 0.06, "Be": 0.0, "Gd": 0.01}, "lowest_empty_state_shares": {"Si": 0.01, "O": 0.17, "Hf": 0.71, "Be": 0.0, "Gd": 0.11}, "threshold_shift_V": -0.398, "largest_force_left_eV_per_angstrom": 0.091, "dopants": {"Be": {"effective_coordination_number": 3.34, "oxygen_bond_angstrom": 1.575, "share_of_its_oxygens_on_Si": 0.43, "share_of_its_oxygens_on_Hf": 0.57}, "Gd": {"effective_coordination_number": 5.36, "oxygen_bond_angstrom": 2.294, "share_of_its_oxygens_on_Si": 0.62, "share_of_its_oxygens_on_Hf": 0.59}}, "Si_O_Si_bridges": 37, "oxygens_on_one_Si": 22, "O_O_bonds": 0}, "structure_from_the_learned_potentials": {"cell_angstrom": [10.5, 10.5, 29.0], "elements": "Si Si O O O O Si Si O Si Si Si O O Si O O O O O Si Si Si O Si Si O O Si Si O Si O O O O O Si Si O O O O O O O O O O O Si O Si O O O Si O O O Si O O O O O O O O Si Si O O O O O Hf Hf Hf O O O Hf O O O O O Hf O Hf O Hf O O O O Hf O O Hf O Hf Hf Hf O O Hf Hf O Hf O O O O O Hf O O O O O Hf Hf Hf O Hf O Hf O O O O O O Hf O O O O O Hf O Hf Be Gd Gd O O Gd O Gd O O Gd O O O O Gd O Be O", "tags": "1110111010001000001010101001111100010000111001100100101001011110011001011121111112121222212121211222122211121122221211122121211222111122222211211111111111111111111", "positions_angstrom": [[9.036, 2.343, 11.815], [7.978, 1.163, 9.291], [1.798, 5.837, 9.802], [2.651, 1.291, 7.359], [8.877, 1.453, 13.188], [8.703, 8.361, 12.777], [4.578, 8.899, 12.235], [8.625, 1.405, 6.249], [7.322, 6.105, 12.594], [2.862, 2.906, 7.289], [1.826, 6.92, 8.642], [10.411, 3.842, 6.2], [1.261, 4.431, 15.887], [6.499, 3.457, 7.522], [7.624, 4.631, 7.567], [4.256, 3.054, 6.368], [7.015, 5.874, 6.743], [8.949, 10.359, 5.827], [6.371, 3.126, 16.042], [7.37, 8.236, 5.701], [10.145, 4.604, 16.095], [3.783, 0.12, 7.396], [4.111, 3.559, 10.09], [3.461, 9.398, 6.365], [7.449, 7.569, 11.98], [7.291, 8.768, 8.907], [8.755, 1.414, 7.892], [5.931, 8.073, 17.734], [10.447, 8.177, 12.89], [7.089, 3.875, 10.158], [4.986, 3.646, 13.965], [5.299, 2.378, 15.037], [2.096, 7.242, 5.496], [6.136, 8.044, 8.017], [7.091, 1.838, 5.763], [4.894, 0.003, 12.06], [9.135, 4.276, 7.112], [0.604, 6.722, 5.983], [6.324, 7.329, 6.554], [3.176, 3.6, 8.748], [4.392, 1.969, 10.365], [7.948, 3.576, 11.555], [6.972, 2.354, 9.614], [7.843, 4.937, 9.13], [9.776, 2.42, 5.617], [7.477, 7.978, 10.371], [1.669, 8.426, 9.388], [1.421, 3.504, 6.782], [3.222, 7.095, 7.819], [2.981, 1.574, 18.475], [3.409, 7.758, 6.341], [8.639, 8.682, 7.948], [5.957, 7.679, 16.084], [4.869, 7.239, 5.832], [3.981, 8.355, 10.824], [10.0, 7.893, 5.718], [8.78, 8.806, 6.3], [3.113, 1.914, 12.709], [7.026, 10.352, 9.155], [0.99, 1.457, 14.988], [3.78, 1.041, 11.521], [7.343, 8.267, 15.406], [3.342, 4.104, 11.379], [5.224, 0.85, 7.172], [3.758, 9.966, 8.857], [0.27, 6.788, 12.196], [5.539, 4.346, 10.179], [0.204, 5.249, 5.363], [0.657, 6.54, 7.6], [2.892, 9.266, 10.001], [5.748, 2.313, 6.65], [8.987, 1.231, 10.575], [8.584, 6.043, 19.487], [5.961, 1.031, 14.51], [7.652, 2.712, 23.632], [10.266, 4.709, 17.707], [2.284, 1.199, 16.667], [4.736, 4.65, 19.29], [9.762, 4.394, 19.6], [4.732, 8.505, 15.488], [0.33, 1.192, 17.49], [2.402, 6.216, 23.626], [4.718, 7.996, 19.495], [10.094, 2.715, 23.575], [3.585, 4.39, 17.652], [7.654, 6.21, 23.627], [2.395, 9.716, 23.629], [10.047, 7.967, 21.618], [8.798, 7.964, 23.205], [8.602, 8.436, 17.674], [6.211, 9.712, 22.104], [8.552, 2.78, 19.164], [8.799, 0.961, 23.207], [6.056, 9.634, 19.95], [7.325, 4.458, 21.815], [0.713, 9.833, 19.958], [0.054, 2.96, 11.861], [3.546, 0.963, 23.205], [4.798, 0.962, 21.62], [7.327, 0.959, 21.819], [10.197, 0.976, 19.494], [4.798, 7.961, 21.618], [3.546, 7.964, 23.202], [3.548, 4.464, 23.206], [7.265, 9.844, 18.228], [2.944, 6.472, 15.943], [0.446, 9.597, 12.392], [0.962, 6.216, 22.099], [3.236, 4.543, 15.47], [3.539, 6.389, 19.305], [6.212, 6.21, 22.104], [7.326, 7.963, 21.817], [4.798, 4.462, 21.622], [10.049, 0.963, 21.619], [3.512, 9.486, 19.349], [10.094, 6.216, 23.572], [9.537, 7.974, 15.961], [8.64, 10.198, 19.552], [3.769, 2.34, 15.711], [2.076, 7.967, 21.81], [2.077, 0.966, 21.813], [6.511, 4.626, 18.278], [6.211, 2.709, 22.105], [9.647, 1.342, 15.86], [0.959, 9.716, 22.1], [5.754, 0.83, 17.997], [4.408, 0.755, 19.5], [10.09, 9.716, 23.574], [0.962, 2.715, 22.102], [2.4, 2.716, 23.63], [5.994, 6.26, 19.995], [5.544, 2.719, 19.742], [8.08, 1.017, 17.172], [9.264, 5.889, 15.507], [4.836, 9.712, 23.572], [8.799, 4.46, 23.202], [4.842, 2.712, 23.578], [4.844, 6.216, 23.578], [7.647, 9.712, 23.637], [2.076, 4.465, 21.815], [0.716, 6.061, 19.903], [6.891, 2.579, 18.012], [10.048, 4.461, 21.616], [2.779, 8.283, 15.136], [7.175, 5.761, 19.119], [1.304, 5.011, 11.682], [0.976, 1.065, 12.843], [0.501, 7.569, 17.289], [2.487, 9.854, 16.253], [7.185, 4.956, 14.51], [2.526, 0.088, 10.977], [1.83, 5.915, 17.964], [2.553, 4.494, 13.624], [6.128, 8.436, 12.589], [7.432, 10.074, 13.944], [0.54, 8.043, 14.469], [3.402, 8.595, 13.276], [5.907, 6.095, 15.718], [9.264, 9.988, 15.215], [9.964, 7.987, 19.362], [0.6, 2.768, 20.014], [3.574, 3.549, 12.879], [9.231, 3.359, 15.578]]}, "structure_after_r2SCAN": {"cell_angstrom": [10.5, 10.5, 29.0], "elements": "Si Si O O O O Si Si O Si Si Si O O Si O O O O O Si Si Si O Si Si O O Si Si O Si O O O O O Si Si O O O O O O O O O O O Si O Si O O O Si O O O Si O O O O O O O O Si Si O O O O O Hf Hf Hf O O O Hf O O O O O Hf O Hf O Hf O O O O Hf O O Hf O Hf Hf Hf O O Hf Hf O Hf O O O O O Hf O O O O O Hf Hf Hf O Hf O Hf O O O O O O Hf O O O O O Hf O Hf Be Gd Gd O O Gd O Gd O O Gd O O O O Gd O Be O", "tags": "1110111010001000001010101001111100010000111001100100101001011110011001011121111112121222212121211222122211121122221211122121211222111122222211211111111111111111111", "positions_angstrom": [[8.807, 2.424, 11.851], [7.935, 1.191, 9.287], [1.797, 5.868, 9.807], [2.651, 1.291, 7.359], [8.489, 1.614, 13.233], [8.436, 8.42, 12.782], [4.339, 8.871, 12.192], [8.625, 1.405, 6.249], [7.107, 6.107, 12.47], [2.862, 2.906, 7.289], [1.826, 6.92, 8.642], [10.411, 3.842, 6.2], [0.816, 4.713, 15.696], [6.499, 3.457, 7.522], [7.624, 4.631, 7.567], [4.256, 3.054, 6.368], [7.015, 5.874, 6.743], [8.949, 10.359, 5.827], [5.894, 3.373, 15.955], [7.37, 8.236, 5.701], [9.701, 4.887, 15.893], [3.783, 0.12, 7.396], [4.035, 3.603, 10.119], [3.461, 9.398, 6.365], [7.247, 7.592, 11.948], [7.291, 8.768, 8.907], [8.755, 1.414, 7.892], [5.499, 8.333, 17.567], [10.161, 8.299, 12.754], [6.987, 3.915, 10.122], [4.655, 3.813, 13.839], [4.852, 2.582, 14.957], [2.096, 7.242, 5.496], [6.136, 8.044, 8.017], [7.091, 1.838, 5.763], [4.732, -0.015, 12.1], [9.135, 4.276, 7.112], [0.604, 6.722, 5.983], [6.324, 7.329, 6.554], [3.176, 3.6, 8.748], [4.354, 2.019, 10.438], [7.752, 3.644, 11.552], [6.909, 2.382, 9.581], [7.843, 4.937, 9.13], [9.776, 2.42, 5.617], [7.393, 8.001, 10.359], [1.594, 8.462, 9.285], [1.421, 3.504, 6.782], [3.222, 7.095, 7.819], [2.466, 1.887, 18.292], [3.409, 7.758, 6.341], [8.639, 8.682, 7.948], [5.526, 7.915, 15.93], [4.869, 7.239, 5.832], [3.836, 8.342, 10.756], [10.0, 7.893, 5.718], [8.78, 8.806, 6.3], [2.933, 1.948, 12.676], [7.026, 10.352, 9.155], [0.53, 1.739, 14.827], [3.66, 1.073, 11.526], [6.904, 8.511, 15.249], [3.188, 4.156, 11.343], [5.224, 0.85, 7.172], [3.758, 9.966, 8.857], [0.002, 6.896, 12.088], [5.453, 4.407, 10.135], [0.204, 5.249, 5.363], [0.657, 6.54, 7.6], [2.794, 9.299, 9.938], [5.748, 2.313, 6.65], [8.871, 1.288, 10.628], [8.056, 6.368, 19.215], [5.52, 1.229, 14.468], [7.072, 3.068, 23.411], [9.783, 4.977, 17.506], [1.76, 1.462, 16.501], [4.236, 4.969, 19.124], [9.235, 4.751, 19.392], [4.315, 8.775, 15.342], [-0.19, 1.493, 17.274], [1.822, 6.572, 23.405], [4.227, 8.323, 19.285], [9.514, 3.07, 23.354], [3.102, 4.645, 17.495], [7.074, 6.566, 23.406], [1.816, 10.071, 23.409], [9.468, 8.323, 21.398], [8.219, 8.319, 22.984], [8.14, 8.801, 17.439], [5.632, 10.067, 21.884], [8.071, 3.097, 18.971], [8.22, 1.316, 22.986], [5.525, 9.962, 19.741], [6.745, 4.814, 21.595], [0.179, 10.22, 19.753], [-0.174, 3.019, 11.899], [2.966, 1.319, 22.984], [4.218, 1.318, 21.4], [6.747, 1.315, 21.598], [9.661, 1.355, 19.273], [4.219, 8.317, 21.397], [2.966, 8.32, 22.981], [2.968, 4.82, 22.986], [6.777, 10.175, 18.008], [2.523, 6.718, 15.767], [0.148, 9.693, 12.17], [0.383, 6.572, 21.878], [2.805, 4.781, 15.372], [3.059, 6.708, 19.09], [5.632, 6.566, 21.883], [6.746, 8.319, 21.596], [4.218, 4.818, 21.401], [9.47, 1.319, 21.398], [3.028, 9.795, 19.03], [9.515, 6.571, 23.351], [9.095, 8.274, 15.763], [8.102, 10.576, 19.332], [3.307, 2.586, 15.586], [1.496, 8.323, 21.59], [1.497, 1.322, 21.593], [5.999, 4.916, 18.122], [5.631, 3.065, 21.884], [9.15, 1.604, 15.6], [0.38, 10.072, 21.879], [5.261, 1.155, 17.819], [3.892, 1.06, 19.288], [9.51, 10.072, 23.354], [0.383, 3.071, 21.881], [1.821, 3.071, 23.41], [5.479, 6.592, 19.796], [5.034, 3.034, 19.577], [7.583, 1.325, 16.935], [8.849, 6.191, 15.328], [4.257, 10.067, 23.352], [8.219, 4.816, 22.982], [4.263, 3.067, 23.358], [4.265, 6.571, 23.357], [7.068, 10.068, 23.417], [1.497, 4.821, 21.595], [0.173, 6.384, 19.713], [6.398, 2.877, 17.88], [9.469, 4.817, 21.396], [2.37, 8.513, 14.986], [6.642, 6.104, 18.892], [1.044, 5.074, 11.634], [0.799, 1.127, 12.742], [0.056, 7.909, 17.095], [2.03, 10.152, 15.992], [6.81, 5.089, 14.428], [2.434, 0.124, 10.907], [1.331, 6.212, 17.781], [2.22, 4.575, 13.512], [5.873, 8.388, 12.529], [6.936, 10.254, 13.783], [0.216, 8.27, 14.338], [3.061, 8.635, 13.13], [5.476, 6.335, 15.565], [8.848, 10.214, 15.043], [9.474, 8.354, 19.138], [0.071, 3.126, 19.806], [3.323, 3.656, 12.832], [8.76, 3.664, 15.348]]}, "run_times": ["melt and quench of 2 cells with the learned potential PET-MAD, 64 runs (163 atoms): 2,070 to 7,181 s each on 4 vCPUs (AMD EPYC, Intel Xeon).", "r²SCAN relaxation in VASP, 127 runs (163 atoms): 736 to 7,932 s each on 16 vCPUs (AMD EPYC, Intel Xeon).", "HSE06 single point in VASP, 4 runs (163 atoms): 1,262 to 3,246 s each on 16 vCPUs (AMD EPYC)."]}